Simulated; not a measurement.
{"formula": "SrCu3Pd4O12", "space_group": "Im-3", "property": "orbital make-up of the electronic states", "method": {"name": "r²SCAN+U (U = 3 eV on Cu), with Löwdin's projections of the states", "program": "our DFT code", "known_error": "In our tests on eleven compounds of Cr to Ni, VASP's U, which acts on other orbitals than our DFT code's, gave the d states 1 to 9 points more of the valence edge, in one made the lowest empty state another band's, and moved the d states' centre up by up to 0.4 eV and the anion's p down by up to 0.6 in the five where those were compared, while another choice of orbitals often changes a share by 10 to 60% of itself."}, "notes": ["Our DFT code projects the states on free atoms' orbitals, made orthogonal by Löwdin's method, and our own script averages over energy, so counts and shares are approximate.", "A shell's centre is the mean energy of the middle 80% of its filled states, over all its element's atoms, and its marks are the means around their 10% and 90% points. Its count includes its share of the bonds, so a formally empty shell has one too.", "What a shell has below the lowest energy that is counted, as in the 2s bands of N, O and F, is left out, so its count can be short.", "Energies are from the Fermi level, and states are counted down to −12 eV. A shell may have gaps between its marks, so its centre is a mean and needn't be a level. Weight in a distant band can pull a mark far out, and the centre too.", "The U lowers the filled states of the shell that it acts on and raises the empty ones, so these figures depend on its size.", "Densities of states are of both spins, and are converged to about 5%, except beside narrow peaks and in dips. Those at the Fermi level are averaged over about 0.1 eV, so beside a steep edge they take in its tail.", "The rest of the states lies in shells that aren't named, such as most elements' outer s, or in no orbital, as between the atoms. Most metals' empty p shells aren't projected on, so their neighbours' counts and shares take in part of that weight.", "The empty d shell of Sr is projected on for the shares, and not for the counts.", "The d shell of Sr is wide enough to take in part of the neighbours' states, so its weight at the Fermi level can be too high.", "The remaining notes are on the crystal's structure and ground state.", "r²SCAN+U can choose the wrong magnetic order, or give one to a crystal that really has none."], "caution": "The crystal's structure or ground state is in some doubt; see the notes after the results.", "values": {"filled_shells": {"Cu 3d": {"electrons_per_atom": 9.2, "centre_eV": -3.64, "lower_mark_eV": -5.9, "upper_mark_eV": -1.9}, "Pd 4d": {"electrons_per_atom": 7.9, "centre_eV": -4.15, "lower_mark_eV": -6.8, "upper_mark_eV": -1.0}, "O 2p": {"electrons_per_atom": 5.0, "centre_eV": -3.38, "lower_mark_eV": -6.5, "upper_mark_eV": -0.6}}, "states_at_the_fermi_level_per_eV_per_atom": null, "mean_states_per_eV_per_atom_in_ranges_from_the_fermi_level": {"−1.5 to 0 eV": 0.74, "−0.3 to 0 eV": 0.6, "0 to 0.3 eV": 0.062, "0 to 1.5 eV": 0.22}, "shares_at_the_fermi_level_percent": {"O 2p": 63, "Cu 3d": 17, "Pd 4d": 15, "the rest": 5}, "states_at_the_fermi_level_per_eV_per_atom_of_its_element": null}, "structure": {"cell": {"a": 7.496}, "sites": [["Sr", "2a", 0, 0, 0], ["Cu", "6b", 0, 0.5, 0.5], ["Pd", "8c", 0.25, 0.25, 0.25], ["O", "24g", 0, 0.1734, 0.3101]], "relaxed_in": "r²SCAN+U (U = 3 eV on Cu)", "starting_structure": "a calculated one from the Alexandria database"}, "ground_state": {"method": "r²SCAN+U", "program": "our DFT code", "energy_above_hull_meV_per_atom": 10, "magnetic_order": "ferromagnetic", "kind_of_order_is_decided_in_this_method": false}, "notes_on_the_results": {"notes": ["No value is given for the states at the Fermi level, since the states vary too steeply with energy there for an average to describe them.", "Within 1.5 eV of the Fermi level the density of states, per eV and atom and averaged over about 0.1 eV, is highest (1.01) at −0.50 eV. Within 1.5 eV of the Fermi level it is lowest (0.072) at +0.15 eV.", "The remaining notes are on the crystal's structure and ground state.", "The magnetic order is undecided, since the lowest states are too close to rank with confidence.", "The electrons with a U may settle in several states, and this is the lowest that a search found in this cell.", "The crystal comes out as a metal with its U, which suits insulators: a U favours moments, and an order of charges or orbitals that would open a gap can be missed."]}, "run_times": {"this_property": ["Our DFT code, r²SCAN+U single point with density of states, 2 runs (20 atoms, 7×7×7 k-mesh, 13×13×13 k-mesh for the density of states, spin-polarised): 41 to 64 s each on 16 vCPUs (AMD EPYC).", "Of these, the runs added for the analysis of the shells (methods run: r²SCAN+U) used 11 vCPU-minutes.", "Of these, the runs added for the analysis of the Fermi level (methods run: r²SCAN+U) used 17 vCPU-minutes.", "A calculation may also rest on runs that weren't added for it."]}}